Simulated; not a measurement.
{"formula": "La4RhTe3", "space_group": "P2/c", "property": "band gap", "method": {"name": "HSE06, without phonons or spin–orbit coupling", "program": "dft", "known_error": "In our tests HSE06 left no gap in two magnets that are measured to have one of about 1 eV or more."}, "notes": ["The calculation keeps the crystal's symmetry, so it could miss a gap that needs orbitals or charges to order, or atoms to pair.", "An atomic sphere holds only a third to three quarters of a 4d or 5d ion's spin."], "caution": "The crystal's structure or ground state is in some doubt; see the notes after the results.", "values": {"band_gap_eV": 0.0, "sizes_of_the_largest_moments_within_atomic_spheres_μB": {"Rh": 0.1}}, "structure": {"cell": {"a": 7.963, "b": 9.107, "c": 7.618, "beta": 108.92}, "sites": [["La", "4g", 0.2114, 0.1124, 0.0163], ["La", "4g", 0.2351, 0.3509, 0.4809], ["Rh", "2e", 0, 0.125, 0.25], ["Te", "2e", 0, 0.6198, 0.25], ["Te", "2f", 0.5, 0.3827, 0.25], ["Te", "2f", 0.5, 0.8775, 0.25]], "relaxed_in": "r²SCAN+rVV10", "starting_structure": "a calculated one from the Alexandria database"}, "ground_state": {"method": "r²SCAN+rVV10", "program": "dft", "energy_above_hull_meV_per_atom": 31, "band_gap_eV": 0.0, "band_gap_with_spin_orbit_eV": 0.0, "magnetic_order": "ferromagnetic", "kind_of_order_is_decided_in_this_method": false}, "notes_on_the_results": {"notes": ["Neither spin has a gap at the Fermi level in HSE06.", "The remaining notes are on the crystal's structure and ground state.", "The magnetic order is undecided, since the lowest states are too close to rank with confidence. DFT often gives a metal weak moments that the real one lacks, so this one's may not be real."]}, "run_times": {"this_property": ["HSE06 single point with band energies (16 atoms, 36 k-points, bands at 15 k-points, spin-polarised): 2.4 min on 32 vCPUs (AMD EPYC).", "PBEsol+U single point (16 atoms, 6 k-points, spin-polarised): 10 s on 4 vCPUs (AMD EPYC 9R45).", "HSE06 single point (16 atoms, 36 k-points, spin-polarised): 2.3 min on 32 vCPUs (Intel Xeon).", "Together these used 2.5 vCPU-hours."]}}